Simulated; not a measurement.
{"formula": "CaBiAuSe3", "space_group": "P2_1/m", "property": "band gap", "method": {"name": "HSE06, without phonons or spin–orbit coupling, but for the values that name the coupling", "program": "dft", "known_error": "In our tests HSE06 closed several narrow gaps, of up to 0.3 eV, and an optical one of 0.75 eV. A zero can also be false where the real crystal has a lower symmetry."}, "notes": ["The calculation keeps the crystal's symmetry, so it could miss a gap that needs orbitals or charges to order, or atoms to pair."], "caution": "The crystal's structure or ground state is in some doubt; see the notes after the results.", "structure": {"cell": {"a": 8.138, "b": 3.989, "c": 10.078, "beta": 116.69}, "sites": [["Ca", "2e", 0.2662, 0.25, 0.2431], ["Bi", "2e", 0.7435, 0.25, 0.1645], ["Au", "2e", 0.1122, 0.25, 0.499], ["Se", "2e", 0.0516, 0.25, 0.8936], ["Se", "2e", 0.5467, 0.25, 0.8604], ["Se", "2e", 0.6828, 0.25, 0.4992]], "relaxed_in": "r²SCAN+rVV10", "starting_structure": "a guess, made by putting other elements into a known structure and scaling its cell"}, "values": {"band_gap_eV": 0.0, "band_gap_with_spin_orbit_eV": 0.0}, "ground_state": {"method": "r²SCAN+rVV10", "program": "dft", "energy_above_hull_meV_per_atom": 95, "band_gap_eV": 0.0, "band_gap_with_spin_orbit_eV": 0.0, "magnetic_order": "none"}, "notes_on_the_results": {"notes": ["The valence and conduction bands overlap, by at least 0.43 eV.", "When HSE06 is made self-consistent with spin–orbit coupling, any gap is still under 0.05 eV.", "The remaining notes are on the crystal's structure and ground state.", "The crystal's relaxation moved far from the starting structure."]}, "run_times": {"this_property": ["HSE06 single point with band energies (12 atoms, 70 k-points, bands at 9 k-points): 46 s on 16 vCPUs (AMD EPYC).", "HSE06+SOC single point with band energies (12 atoms, 70 k-points, bands at 3 k-points): 7.4 min on 16 vCPUs (AMD EPYC).", "Together these used 2.2 vCPU-hours."]}}